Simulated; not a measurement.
{"formula": "KCuZnS2", "space_group": "Cmme", "property": "relaxed structure and formation energy", "method": {"name": "r²SCAN", "program": "dft", "known_error": "On compounds other than oxides and halides in our tests, it missed measured formation enthalpies by 0.06 eV per atom and volumes by 1.6% on average. Its competing phases and elements may have used any of our builds. Put on one zero, their energies agreed within 0.13 meV per atom in nine of ten, but about one magnetic run in fifty ended in another state."}, "notes": ["A learned potential took the relaxation's first steps, and DFT finished it. No distortion of lower symmetry was looked for, except any that an order of spins or orbitals brings, so the crystal may be unstable against one.", "The hull is built from a list of measured and predicted phases of these elements, in the same method. Most of those were relaxed by a learned potential and then loosely by DFT, which in a few left the potential's cell as it was.", "In our tests the cohesive energies of 22 transition metals missed by 0.4 eV per atom on average, and a compound carries its elements' errors in proportion.", "The formation energy is relative to bcc K, fcc Cu, hcp Zn and orthorhombic S₈.", "Our list of phases has no other structure of this formula, so none was compared.", "r²SCAN puts Cu's and Ag's filled d levels too high, so such a compound's gap is typically 0.6 to 1.1 eV too narrow, and can close."], "structure": {"cell": {"a": 5.87, "b": 13.201, "c": 5.694}, "sites": [["K", "4g", 0, 0.25, 0.2426], ["Cu", "4c", 0, 0, 0], ["Zn", "4b", 0.25, 0, 0.5], ["S", "8m", 0, 0.1068, 0.7167]], "relaxed_in": "r²SCAN", "before_relaxation": {"source": "a calculated one from the Alexandria database", "space_group": "Cmme", "cell": {"a": 5.98, "b": 13.281, "c": 5.76}, "sites": [["K", "4g", 0, 0.25, 0.2445], ["Cu", "4c", 0, 0, 0], ["Zn", "4b", 0.25, 0, 0.5], ["S", "8m", 0, 0.1062, 0.7163]]}}, "values": {"formation_energy_eV_per_atom": -0.899, "energy_above_hull_meV_per_atom": 29, "cohesive_energy_eV_per_atom": 3.32, "band_gap_eV": 2.44, "gap_is_direct": false, "least_direct_gap_eV": 2.48, "density_g_per_cm3": 3.49, "volume_Å3_per_atom": 22.06, "magnetic_order": "none", "dimensions_of_bonding": 3, "is_polar": false, "nearest_neighbours_Å": {"Cu–S": 2.14, "Zn–S": 2.38, "K–S": 3.3}, "neighbours": {"K": "8 S (2 at 3.30, 4 at 3.50 and 2 at 3.54 Å) [KS₈ cube]", "Cu": "2 S at 2.14 Å (180° apart) and 2 Cu at 2.94 Å", "Zn": "4 S at 2.38 Å and 2 Zn at 2.94 Å [ZnS₄ tetrahedron, angles 104 to 118°]", "S": "1 Cu at 2.14 Å, 2 Zn at 2.38 Å and 4 K (1 at 3.30, 2 at 3.50 and 1 at 3.54 Å)"}, "shortest_distances_of_other_pairs_Å": {"Cu–Zn": 3.2, "K–Cu": 3.58, "K–Zn": 3.9}, "lowest_mixture_of_other_formulas": [{"formula": "K3Cu4S4", "space_group": "Pbam", "share_of_atoms": 0.44, "formation_energy_eV_per_atom": -0.815, "structure_is_from": "the Materials Project"}, {"formula": "K2Zn3S4", "space_group": "Ibam", "share_of_atoms": 0.36, "formation_energy_eV_per_atom": -1.145, "structure_is_from": "the Materials Project"}, {"formula": "ZnS", "space_group": "F-43m", "share_of_atoms": 0.16, "formation_energy_eV_per_atom": -0.982, "structure_is_from": "the Materials Project"}, {"formula": "Cu", "share_of_atoms": 0.04}], "energy_above_that_mixture_meV_per_atom": 29}, "measured": ["Measured on KCuZnS2 (tetragonal, I4/mmm): density 3.78 g/cm³ (calculated from X-ray cell)."], "notes_on_the_results": {"notes": ["Through its 4 S, Zn shares edges with 2 Zn. That count leaves out K and Cu.", "No moments survive from a start with parallel spins.", "The band gap is indirect, from Γ to the zone-boundary point k = (0, 1, 0). The least direct gap lies at the zone-boundary point k = (0, 1, 0). Here k is in the reciprocal axes of the conventional cell."]}, "run_times": {"relaxation_and_ground_state": ["The learned potential PET-MAD, first guess at the structure, which DFT may not use (10 atoms): 11 s on 4 vCPUs (AMD EPYC).", "r²SCAN single point, 2 runs (10 atoms): 8 s (200 k-points) and 20 s (48 k-points, spin-polarised) on 4 vCPUs.", "r²SCAN relaxation (10 atoms, 48 k-points, 4 steps): 20 s on 4 vCPUs (Intel Xeon).", "r²SCAN single point with band energies, 2 runs (10 atoms, 48 k-points): 13 s (bands at 8 k-points) and 24 s (bands at 58 k-points) on 4 vCPUs (Intel Xeon).", "Together these used 6.4 vCPU-minutes."]}}